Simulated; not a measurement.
{"formula": "NaAlSn2F8", "space_group": "P-1", "property": "refractive index and optical absorption", "method": {"name": "r²SCAN by independent particles, moved to HSE06's gap, without excitons, local fields, phonons or spin–orbit coupling", "program": "dft", "known_error": "In our tests on 54 crystals with direct gaps over 1.2 eV, it missed the refractive index measured below the gap by 3% on average, while Abbe numbers were about a quarter too high, and absorption near the edge was often only half the measured."}, "notes": ["The onsets rest on HSE06's gap, which is too narrow in such halides, and leave out excitons, which lower a real edge and so take back part of that error. In our tests on five, that gap lay from 1.5 eV under the measured edge of absorption to 0.3 above it.", "Coordinates of k are in the reciprocal axes of the conventional cell.", "The remaining notes are on the crystal's structure and ground state.", "The gap of a halide in r²SCAN is typically 25 to 35% too narrow, by our tests."], "caution": "The crystal's structure or ground state is in some doubt; see the notes after the results.", "values": {"refractive_index_at_long_wavelengths": 1.6, "electronic_permittivity": 2.57, "refractive_index_at_589_nm": 1.63, "refractive_index_at_589_nm_by_polarisation": {"at 14° from a": 1.6, "at 24° from b": 1.63, "nearly perpendicular to the ab plane": 1.66}, "birefringence_at_long_wavelengths": 0.055, "birefringence_at_589_nm": 0.067, "abbe_number": 31, "onset_of_direct_absorption_at_1_per_μm_eV": 5.43, "onset_above_band_gap_eV": 0.06, "onset_of_direct_absorption_at_10_per_μm_eV": 5.52, "direct_absorption_at_589_nm_per_μm": 0, "efficiency_of_an_ideal_solar_cell_0.5_μm_thick_by_direct_absorption_percent": 0.0}, "structure": {"cell": {"a": 5.38, "b": 5.315, "c": 7.484, "alpha": 111.18, "beta": 113.98, "gamma": 79.19}, "sites": [["Na", "1a", 0, 0, 0], ["Al", "1b", 0, 0, 0.5], ["Sn", "2i", 0.5576, 0.526, 0.7833], ["F", "2i", 0.3132, 0.1976, 0.6238], ["F", "2i", 0.2049, 0.7156, 0.5733], ["F", "2i", 0.0584, -0.1235, 0.2646], ["F", "2i", 0.3144, 0.6808, 0.9682]], "relaxed_in": "r²SCAN", "starting_structure": "a calculated one from the Alexandria database"}, "ground_state": {"method": "r²SCAN", "program": "dft", "energy_above_hull_meV_per_atom": 52, "magnetic_order": "none"}, "notes_on_the_results": {"notes": ["Every transition is moved up by 0.72 eV, which makes the least direct gap 5.38 eV, as in HSE06. That is also its band gap, to within 0.02 eV.", "The transition across r²SCAN's least direct gap, at the zone-boundary point k = (0, 0.5, 0), is forbidden or nearly so: its Kane energy 2|p|²/m is under 0.01 eV. The first transition at that point whose mean Kane energy is 1 eV or more lies 0.47 eV higher.", "Some polarisation reaches 1 per μm at 5.41 eV, and at 5.66 eV all of them do, a spread of 0.25 eV. The first polarisation lies nearly perpendicular to the ab plane and the last at 5° from a, 80° apart.", "Up to 12 eV, the mean ε₂, smoothed by 0.1 eV, has peaks of 3.0 at 6.5 eV, 2.7 at 7.0 eV and 2.4 at 8.8 eV.", "The remaining notes are on the crystal's structure and ground state.", "The crystal's relaxation moved far from the starting structure."]}, "run_times": {"this_property": ["HSE06 single point with band energies (12 atoms, 40 k-points, bands at 5 k-points): 13 s on 16 vCPUs (Intel Xeon).", "r²SCAN single point with independent-particle optics (12 atoms, 96 k-points, 87 bands, k·p interpolation between the k-points): 1.8 min on 4 vCPUs (Intel Xeon).", "r²SCAN single point with independent-particle optics (12 atoms, 96 k-points, 1 k-point for the optics, 25 empty bands): 40 s on 4 vCPUs (Intel Xeon).", "Together these used 13 vCPU-minutes."]}}